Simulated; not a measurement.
{"material": "amorphous SiO₂/largely crystalline HfO₂ with an oxide layer of 75% Al and 25% Ac", "family": "dipole layers between amorphous silica and largely crystalline hafnia", "design": {"dopant": "Ac", "codopant": "Al", "share": 75}, "added_cations_1e14_per_cm2": {"Ac": 1.81, "Al": 5.44}, "method": "Learned potentials made this structure. NEP89 quenched the two films, and PET-MAD relaxed them, and then, with every mass set to 25 u, melted the middle of the stack at 5000 K, held it at 3200 K for 4.5 ps, cooled it to 1400 K in 9 ps and then to 100 K, and relaxed it. r²SCAN at 500 eV (PAW, Γ point, dipole correction) then relaxed it for up to 12 steps, towards 0.12 eV/Å. Atoms tagged 0 stayed where the potentials put them, and those tagged 2 moved as one body. The undoped stacks' and crystalline oxides' values were calculated beforehand in the DFT code, with the same PAW files. A threshold shift is the vacuum step of a blank, which is the same stack with a layer of HfO₂, less this stack's.", "check_against_measurements": "This method missed its check: for six elements, differences between mean shifts were 0.32 V off, where 0.25 was allowed and predicting no change gives 0.44. That supports a large change's direction, and not its size. The other quantities are unchecked. No measured shift was compared for Ac. Measured with Al alone, in other stacks: +40 mV for each 10¹⁴/cm² (Suarez-Segovia et al., IEEE Electron Device Letters), and +0.12 V for 0.56 nm of its oxide (Zheng et al., IEEE Transactions on Electron Devices, 2022).", "limits": "There is no silicon channel, gate metal or fixed charge, and the layer was put at the interface by hand. The potentials have no explicit long-range electrostatics. PET-MAD's energies favour large dipoles more than r²SCAN's do, so it probably exaggerates differences between layers. The slab's free faces can set its gap. The melt's height is fixed by an assumed volume for each oxide, which the added thickness mostly repeats.", "note": "This is one small glass. Its step scatters from glass to glass by 0.6 to 1.2 V, depending on the layer, so only the mean of many is a prediction. A state's shares are as the DFT code divides it among the atoms, and another division would give other shares.", "zero_of_the_shifts": "The blank only adds HfO₂ to HfO₂, which should shift nothing, yet its vacuum step lies 0.26 ± 0.05 V from that of the stack with no layer, for an unknown cause. So the zero of these shifts is unsure by about that much, and those from the blank were mostly more negative than the measured ones. This layer's mean shift is negative from the blank and positive from the stack with no layer, so the calculation doesn't show which way it moves a threshold.", "threshold_shift_of_all_cells_V": {"mean": -0.082, "standard_error": 0.082, "cells": 128, "mean_from_the_stack_with_no_layer": 0.183}, "r2SCAN": {"vacuum_step_hafnia_less_silica_eV": -2.815, "slab_gap_eV": 3.361, "highest_filled_state_shares": {"O": 0.92, "Si": 0.01, "Hf": 0.01, "Ac": 0.05, "Al": 0.02}, "lowest_empty_state_shares": {"O": 0.38, "Si": 0.0, "Hf": 0.62, "Ac": 0.0, "Al": 0.01}, "threshold_shift_V": 1.189, "largest_force_left_eV_per_angstrom": 0.069, "dopants": {"Ac": {"effective_coordination_number": 6.03, "oxygen_bond_angstrom": 2.584, "share_of_its_oxygens_on_Si": 0.18, "share_of_its_oxygens_on_Hf": 0.73}, "Al": {"effective_coordination_number": 4.15, "oxygen_bond_angstrom": 1.784, "share_of_its_oxygens_on_Si": 0.36, "share_of_its_oxygens_on_Hf": 0.59}}, "Si_O_Si_bridges": 42, "oxygens_on_one_Si": 12, "O_O_bonds": 0}, "structure_from_the_learned_potentials": {"cell_angstrom": [10.5, 10.5, 29.0], "elements": "O Si O O O O O O O O O O O Si Si Si O O Si Si O O O O Si Si O Si Si O Si O Si O O O O Si O Si Si O O O Si O O O O O Si O O O O O O O Si O Si O Si O O Si Si Si Si O O O O Hf O O O Hf O O O Hf O O Hf O O Hf Hf O O Hf O O O O Hf O O O O Hf Hf O Hf O Hf Hf O Hf O O O Hf O O Hf O O Hf O O O Hf Hf O Hf O O O O Hf Hf O O Hf O O O O O Hf O O Ac Ac Al O O O O O Al O O Al O O Al Al O Al O O", "tags": "10011000111011110011001000001110011011000111110101101001111000011100110012112122211122112221111112212122222121121222112122112111221221122111222111111111111111111111", "positions_angstrom": [[7.114, 9.396, 12.445], [8.002, 7.991, 6.175], [7.133, 3.147, 7.546], [8.001, 6.469, 9.533], [1.188, 6.686, 10.575], [8.863, 3.274, 5.638], [6.727, 7.056, 5.788], [1.797, 2.548, 8.625], [10.12, 7.689, 12.56], [0.298, 3.779, 16.541], [5.06, 4.982, 12.989], [3.029, 1.208, 6.711], [9.123, 10.375, 14.741], [5.917, 10.426, 12.152], [9.711, 3.559, 12.161], [3.161, 7.814, 14.232], [7.755, 9.486, 5.513], [6.931, 1.698, 5.289], [4.843, 4.865, 11.397], [0.311, 7.954, 11.127], [6.109, 5.636, 7.921], [7.339, 0.576, 7.649], [10.435, 3.239, 10.699], [2.779, 5.827, 8.526], [5.842, 5.8, 6.334], [6.678, 1.872, 8.416], [9.803, 2.257, 8.094], [6.895, 0.259, 6.091], [4.657, 8.928, 9.6], [2.247, 6.612, 13.524], [1.194, 5.422, 13.953], [10.271, 7.116, 8.306], [10.006, 3.238, 6.775], [1.386, 9.149, 11.116], [5.442, 3.388, 11.065], [5.298, 10.439, 6.093], [5.788, 5.884, 10.606], [6.908, 2.695, 11.276], [10.113, 4.796, 7.221], [2.876, 5.554, 6.927], [8.895, 7.682, 8.964], [7.308, 2.036, 9.863], [8.081, 3.71, 11.816], [5.187, 9.992, 10.723], [10.063, 0.92, 13.873], [2.258, 0.928, 12.169], [8.03, 8.326, 7.759], [3.336, 5.243, 10.958], [1.516, 6.285, 6.342], [2.531, 9.25, 13.968], [1.044, 0.18, 11.466], [4.183, 9.732, 8.258], [6.656, 1.438, 12.253], [0.881, 2.665, 6.126], [4.234, 6.1, 6.203], [9.518, 8.476, 10.216], [0.472, 6.195, 15.256], [3.535, 7.845, 10.089], [2.699, 6.441, 10.031], [3.01, 3.944, 6.733], [10.464, 6.344, 6.882], [6.355, 4.455, 5.519], [4.367, 0.51, 7.296], [10.442, 4.839, 12.953], [0.498, 0.823, 10.073], [6.412, 6.482, 9.271], [2.219, 2.569, 7.045], [7.271, 3.165, 5.933], [0.356, 2.27, 9.396], [5.894, 7.998, 9.137], [9.401, 7.14, 5.876], [5.075, 1.674, 8.199], [8.385, 9.773, 17.672], [8.991, 9.963, 23.283], [7.285, 9.686, 19.926], [1.876, 7.027, 18.069], [5.491, 8.499, 21.89], [9.185, 6.028, 19.564], [1.991, 0.722, 21.703], [1.992, 3.248, 21.892], [7.242, 0.756, 23.659], [7.13, 8.336, 18.391], [0.315, 4.794, 19.771], [0.316, 8.641, 16.936], [7.24, 7.381, 22.18], [3.74, 6.007, 23.651], [5.281, 9.472, 18.279], [1.843, 2.602, 15.734], [1.992, 9.964, 23.284], [3.742, 8.815, 23.711], [8.989, 0.717, 21.7], [5.645, 0.479, 19.592], [7.234, 1.802, 20.0], [8.701, 4.353, 18.431], [4.706, 7.62, 13.898], [7.224, 6.934, 20.042], [7.326, 2.874, 17.981], [3.742, 0.757, 23.655], [1.992, 8.497, 21.892], [2.992, 7.648, 15.926], [5.492, 5.973, 21.698], [4.074, 3.166, 18.531], [3.741, 2.132, 22.184], [8.991, 3.242, 21.895], [5.491, 4.716, 23.28], [7.238, 3.567, 23.71], [3.74, 7.383, 22.181], [0.068, 3.202, 18.363], [7.24, 8.815, 23.706], [3.742, 8.046, 18.037], [3.807, 1.513, 19.933], [0.243, 3.564, 23.71], [5.879, 4.227, 18.661], [5.492, 9.966, 23.283], [8.993, 8.494, 21.892], [0.239, 6.005, 23.66], [8.957, 0.418, 19.535], [3.954, 7.358, 19.96], [8.995, 5.966, 21.699], [1.802, 0.83, 19.383], [1.986, 5.971, 21.701], [3.742, 3.566, 23.709], [0.115, 1.86, 20.106], [8.47, 8.374, 13.407], [0.241, 7.377, 22.185], [5.548, 6.99, 17.911], [5.386, 5.915, 19.637], [3.589, 3.474, 16.699], [0.242, 8.814, 23.711], [7.241, 6.008, 23.651], [2.504, 9.477, 18.767], [1.991, 4.715, 23.283], [7.24, 2.129, 22.185], [0.062, 7.429, 20.005], [3.746, 4.726, 19.937], [0.242, 2.129, 22.184], [5.491, 3.249, 21.889], [0.189, 9.959, 19.438], [6.112, 5.38, 15.345], [2.066, 3.227, 19.149], [5.494, 0.723, 21.702], [8.991, 4.714, 23.283], [0.239, 0.754, 23.655], [7.299, 3.108, 16.082], [8.453, 5.514, 15.735], [5.244, 3.154, 14.795], [3.14, 0.352, 13.591], [1.416, 1.518, 17.58], [5.55, 1.74, 18.01], [8.526, 8.019, 15.408], [9.612, 2.396, 13.311], [0.821, 1.183, 14.803], [0.88, 8.462, 18.74], [3.384, 1.627, 14.804], [8.594, 6.973, 17.893], [1.308, 7.259, 16.385], [9.055, 1.789, 18.066], [10.268, 0.067, 12.504], [2.002, 4.663, 20.264], [9.325, 9.351, 16.226], [4.832, 0.088, 13.285], [5.831, 6.318, 13.896], [2.031, 4.122, 14.384], [7.495, 6.667, 13.448]]}, "structure_after_r2SCAN": {"cell_angstrom": [10.5, 10.5, 29.0], "elements": "O Si O O O O O O O O O O O Si Si Si O O Si Si O O O O Si Si O Si Si O Si O Si O O O O Si O Si Si O O O Si O O O O O Si O O O O O O O Si O Si O Si O O Si Si Si Si O O O O Hf O O O Hf O O O Hf O O Hf O O Hf Hf O O Hf O O O O Hf O O O O Hf Hf O Hf O Hf Hf O Hf O O O Hf O O Hf O O Hf O O O Hf Hf O Hf O O O O Hf Hf O O Hf O O O O O Hf O O Ac Ac Al O O O O O Al O O Al O O Al Al O Al O O", "tags": "10011000111011110011001000001110011011000111110101101001111000011100110012112122211122112221111112212122222121121222112122112111221221122111222111111111111111111111", "positions_angstrom": [[6.913, 9.355, 12.45], [8.002, 7.991, 6.175], [7.133, 3.147, 7.546], [7.978, 6.484, 9.551], [1.108, 6.629, 10.566], [8.863, 3.274, 5.638], [6.727, 7.056, 5.788], [1.797, 2.548, 8.625], [9.97, 7.556, 12.543], [-0.094, 3.485, 16.433], [4.903, 4.74, 12.858], [3.029, 1.208, 6.711], [8.841, 10.13, 14.583], [5.727, 10.392, 12.168], [9.523, 3.382, 12.084], [2.922, 7.56, 14.166], [7.755, 9.486, 5.513], [6.931, 1.698, 5.289], [4.746, 4.768, 11.257], [0.229, 7.877, 11.153], [6.109, 5.636, 7.921], [7.339, 0.576, 7.649], [10.336, 3.064, 10.691], [2.779, 5.827, 8.526], [5.842, 5.8, 6.334], [6.678, 1.872, 8.416], [9.803, 2.257, 8.094], [6.895, 0.259, 6.091], [4.588, 8.907, 9.598], [2.031, 6.354, 13.454], [0.971, 5.172, 13.865], [10.271, 7.116, 8.306], [10.006, 3.238, 6.775], [1.319, 9.055, 11.178], [5.342, 3.322, 10.808], [5.298, 10.439, 6.093], [5.715, 5.844, 10.578], [6.759, 2.62, 11.203], [10.113, 4.796, 7.221], [2.876, 5.554, 6.927], [8.895, 7.682, 8.964], [7.294, 1.899, 9.876], [7.923, 3.638, 11.731], [5.011, 9.985, 10.746], [9.767, 0.716, 13.74], [2.085, 0.836, 12.219], [8.03, 8.326, 7.759], [3.238, 5.197, 10.908], [1.516, 6.285, 6.342], [2.344, 9.008, 13.875], [0.925, 0.092, 11.42], [4.183, 9.732, 8.258], [6.403, 1.439, 12.248], [0.881, 2.665, 6.126], [4.234, 6.1, 6.203], [9.482, 8.476, 10.226], [0.208, 5.907, 15.149], [3.458, 7.83, 10.08], [2.625, 6.427, 10.016], [3.01, 3.944, 6.733], [10.464, 6.344, 6.882], [6.355, 4.455, 5.519], [4.367, 0.51, 7.296], [10.231, 4.656, 12.864], [0.542, 0.716, 9.97], [6.387, 6.479, 9.277], [2.219, 2.569, 7.045], [7.271, 3.165, 5.933], [0.356, 2.192, 9.364], [5.859, 7.999, 9.186], [9.401, 7.14, 5.876], [5.075, 1.674, 8.199], [7.972, 9.428, 17.507], [8.532, 9.54, 23.13], [6.845, 9.295, 19.75], [1.451, 6.699, 17.94], [5.031, 8.077, 21.737], [8.736, 5.66, 19.401], [1.532, 0.3, 21.55], [1.532, 2.825, 21.738], [6.782, 0.334, 23.506], [6.705, 7.974, 18.204], [-0.12, 4.437, 19.606], [-0.046, 8.373, 16.812], [6.781, 6.958, 22.026], [3.28, 5.584, 23.498], [4.85, 9.123, 18.107], [1.502, 2.339, 15.646], [1.532, 9.542, 23.131], [3.283, 8.392, 23.558], [8.53, 0.294, 21.547], [5.197, 0.109, 19.422], [6.795, 1.404, 19.86], [8.264, 3.989, 18.301], [4.472, 7.366, 13.875], [6.782, 6.561, 19.888], [6.894, 2.521, 17.826], [3.282, 0.334, 23.501], [1.532, 8.075, 21.739], [2.655, 7.39, 15.843], [5.032, 5.551, 21.545], [3.645, 2.807, 18.419], [3.282, 1.709, 22.031], [8.532, 2.82, 21.742], [5.032, 4.294, 23.127], [6.779, 3.144, 23.556], [3.28, 6.961, 22.028], [-0.369, 2.837, 18.223], [6.781, 8.392, 23.553], [3.327, 7.716, 17.918], [3.367, 1.119, 19.804], [-0.217, 3.141, 23.556], [5.463, 3.84, 18.599], [5.033, 9.543, 23.13], [8.533, 8.071, 21.738], [-0.221, 5.582, 23.506], [8.508, 0.04, 19.363], [3.505, 6.988, 19.838], [8.535, 5.544, 21.546], [1.356, 0.464, 19.239], [1.526, 5.549, 21.548], [3.282, 3.144, 23.556], [-0.354, 1.478, 19.963], [8.214, 8.139, 13.278], [-0.219, 6.955, 22.032], [5.103, 6.631, 17.776], [4.947, 5.553, 19.476], [3.185, 3.248, 16.637], [-0.218, 8.391, 23.558], [6.781, 5.585, 23.498], [2.08, 9.127, 18.679], [1.531, 4.293, 23.13], [6.78, 1.707, 22.032], [-0.373, 7.051, 19.869], [3.288, 4.389, 19.774], [-0.218, 1.706, 22.03], [5.032, 2.826, 21.736], [-0.256, 9.586, 19.313], [5.876, 5.13, 15.234], [1.627, 2.83, 19.052], [5.034, 0.3, 21.549], [8.532, 4.292, 23.13], [-0.22, 0.332, 23.502], [6.928, 2.779, 15.951], [8.202, 5.15, 15.562], [4.895, 2.861, 14.607], [2.92, 0.124, 13.598], [0.982, 1.175, 17.451], [5.114, 1.383, 17.865], [8.25, 7.739, 15.249], [9.322, 2.228, 13.244], [0.515, 0.932, 14.687], [0.46, 8.105, 18.627], [3.067, 1.289, 14.916], [8.191, 6.637, 17.751], [0.953, 7.008, 16.26], [8.616, 1.428, 17.911], [10.048, -0.011, 12.324], [1.555, 4.294, 20.099], [8.978, 9.088, 16.077], [4.651, 0.069, 13.325], [5.606, 6.072, 13.806], [1.772, 3.842, 14.285], [7.22, 6.465, 13.251]]}, "run_times": ["melt and quench of 2 cells with the learned potential PET-MAD, 64 runs (164 atoms): 2,962 to 7,570 s each on 4 vCPUs (AMD EPYC).", "r²SCAN relaxation, 128 runs (164 atoms): 256 to 1,338 s each on 16 vCPUs (AMD EPYC, Intel Xeon).", "HSE06 single point, 4 runs (164 atoms): 573 to 1,251 s each on 16 vCPUs (AMD EPYC, Intel Xeon)."]}